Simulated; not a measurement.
{"formula": "SrPt2S4", "space_group": "P2_1/m", "property": "band gap", "method": {"name": "HSE06, without phonons or spin–orbit coupling, but for the values that name the coupling", "program": "dft", "known_error": "In our tests on nine compounds of Pd, Pt or Ir without moments, none an oxide, fluoride or chloride, HSE06 missed the measured gap by 0.3 eV on average, either way."}, "notes": ["HSE06's band edges were sought on its k-mesh, at points where the ground state's bands lie at or near their edges, and where its own levels pointed to a narrower gap. So a place that symmetry doesn't fix is usually taken from those bands, and is only rough.", "The change that spin–orbit coupling makes to the gap is from HSE06 made self-consistent with it.", "Coordinates of k are in the reciprocal axes of the conventional cell."], "structure": {"cell": {"a": 6.748, "b": 6.879, "c": 6.829, "beta": 107.94}, "sites": [["Sr", "2e", 0.294, 0.25, 0.5018], ["Pt", "2a", 0, 0, 0], ["Pt", "2e", 0.5105, 0.25, 0.0013], ["S", "2e", 0.0232, 0.25, 0.7789], ["S", "2e", 0.7966, 0.25, 0.4902], ["S", "4f", 0.3602, 0.0075, 0.1449]], "relaxed_in": "r²SCAN", "starting_structure": "a guess, made by putting other elements into a known structure and scaling its cell"}, "values": {"band_gap_eV": 2.02, "gap_type": "indirect", "valence_top_at": "near k = (0.27, 0.34, 0.15)", "conduction_bottom_at": "zone-boundary point k = (0.5, 0, −0.5)", "least_direct_gap_eV": 2.26, "least_direct_gap_at": "zone-boundary point k = (0.5, 0, −0.5)", "band_gap_with_spin_orbit_eV": 2.04, "least_direct_gap_with_spin_orbit_eV": 2.17}, "ground_state": {"method": "r²SCAN", "program": "dft", "energy_above_hull_meV_per_atom": 80, "band_gap_eV": 1.33, "band_gap_with_spin_orbit_eV": 1.34, "magnetic_order": "none"}, "run_times": {"this_property": ["HSE06 single point with band energies, 2 runs (14 atoms): 20 s (20 k-points, bands at 2 k-points) and 41 s (48 k-points, bands at 5 k-points) on 16 vCPUs (AMD EPYC).", "HSE06+SOC single point with band energies (14 atoms, 20 k-points, bands at 2 k-points): 83 s on 32 vCPUs (AMD EPYC).", "Together these used 61 vCPU-minutes."]}}